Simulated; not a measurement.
{"formula": "PdPtB", "space_group": "Pmn2_1", "property": "optical response and colour of a metal", "method": {"name": "r²SCAN", "program": "dft", "known_error": "In our tests on 21 metals, its reflectance near 633 nm missed the measured one by 4 percentage points in the median, but by 19 to 28 in copper, TiN and AuAl₂, and in an earlier test by 38 in VN."}, "notes": ["The spectrum is that of independent particles, without local fields or spin–orbit coupling. The free electrons' damping isn't calculated, but taken as 0.1 eV. The transitions between bands are smeared by 0.1 eV, and their lifetimes, which would smooth peaks and dips, are left out.", "A reflectance is a flat surface's at normal incidence, and the colour is that of its mirror reflection in daylight. They and ε are means over polarisations. The film is free-standing and has that mean ε, and the sunlight is AM1.5G. The sphere is far smaller than the wavelength, and a value for a range is a mean over photon energy.", "The lowest plasmon is taken as the first energy at which ε₁ rises through zero with an ε₂ under 2, or under 5 if that zero is sharp. The strongest peak of energy loss can lie far higher. Over 8 eV ε₁ often grazes zero, so the plasmon can be many eV wide, and another zero could have counted. Its energy hasn't been tested against measurement."], "values": {"unscreened_plasma_energy_of_free_electrons_eV": 5.56, "least_unscreened_plasma_energy_over_polarisations_eV": 4.15, "polarisation_of_plasmon_and_onset": "along b", "lowest_plasmon_eV": 21.64, "interband_onset_eV": null, "reflectance_percent": {"450 nm": 44, "550 nm": 48, "633 nm": 47, "650 nm": 47}, "permittivity_at_633_nm": {"ε1": 8.3, "ε2": 17}, "interband_ε2": {"0.5 eV": 20, "0.75 eV": 14, "1 eV": 8.1, "1.25 eV": 5.5, "1.5 eV": 7.8, "2 eV": 17, "3 eV": 11, "5 eV": 11}, "colour_CIELAB": {"L*": 74, "a*": -2, "b*": 4, "C*": 4}, "sunlight_absorbed_by_an_opaque_piece_percent": 47, "daylight_through_a_10_nm_film_percent": 26, "width_of_hyperbolic_range_eV": 0.4, "absorption_of_a_small_sphere_in_water_um2_per_um3": {"400 to 700 nm": 15, "700 to 1350 nm": 7.4}, "mean_interband_ε2_from_800_to_2500_nm": 10}, "structure": {"cell": {"a": 3.223, "b": 5.321, "c": 4.523}, "sites": [["Pd", "2a", 0, 0.0882, 0], ["Pt", "2a", 0, 0.4079, 0.4922], ["B", "2a", 0, 0.7426, 0.7548]], "relaxed_in": "r²SCAN", "starting_structure": "a calculated one from the Open Quantum Materials Database"}, "ground_state": {"method": "r²SCAN", "program": "dft", "energy_above_hull_meV_per_atom": 11, "magnetic_order": "none"}, "notes_on_the_results": {"notes": ["The free electrons' plasma energy is 5.56 eV (4.2 along a, 6.6 along b and 5.6 along c). The plasmon is given for light polarised along b, where the crystal conducts best. That polarisation's ε₁ first rises through zero at 1.96 eV, but with an ε₂ of 9.9 that is too damped to count as a plasmon. The lowest zero that is sharp, or has little loss, is the plasmon at 21.64 eV. By axis, the lowest plasmons are: none under 8 eV (a zero at 1.01 eV is too damped) along a, none under 8 eV (a zero at 1.96 eV is too damped) along b and 1.20 eV along c.", "Up to 8 eV, the mean ε₂ of the transitions between bands has a local peak of 18 at 2.1 eV. For light polarised along b, the ε₂ of the transitions between bands is already over 1 at 0.3 eV, the lowest energy that is looked at, so no onset is given. A clear window, in which it stays under 1 just above the plasmon, is looked for only where the plasmon lies under 5 eV.", "At 633 nm, depending on the polarisation, it reflects 51% along a, 42% along b and 48% along c, a contrast of 8 points by the unrounded values.", "Between 0.5 and 5 eV, a small sphere of it in water absorbs with its most prominent peak at 1.14 eV, where its cross-section for each volume is 11 μm² per μm³ and ε is −3.3 + 4.6i for the polarisation that absorbs most. By 5 eV that cross-section has risen further, to 44. The sphere's plasmon needs ε₁ near −3.5 and a small ε₂.", "From 1.16 eV to 1.56 eV the crystal is hyperbolic: ε₁ is negative for one polarisation and positive for another, and in both larger in size than ε₂. The loss matters least at 1.40 eV, where ε is 15 + 7.6i along a, −15 + 7.1i along b and 9.5 + 6.1i along c. Its lower end is set by the positive ε₁, and just beyond it ε is 6.5 + 6.8i along a. Its upper end is set by the negative ε₁, and just beyond it ε is −7.0 + 7.3i along b.", "The remaining notes are on the crystal's structure and ground state.", "The crystal lies 11 meV per atom above another structure of this formula, one from Alexandria in space group Pmn2_1 too but with its atoms arranged differently."]}, "run_times": {"this_property": ["r²SCAN single point with independent-particle optics (6 atoms, 756 k-points, 378-point k-mesh for the optics, 86 bands, k·p interpolation between the k-points): 93 s on 4 vCPUs (Intel Xeon)."]}}